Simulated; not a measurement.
{"formula": "Na5TlBr6", "space_group": "C2/m", "property": "orbital make-up of the electronic states", "method": {"name": "r²SCAN+rVV10, with Löwdin's projections of the states", "program": "our DFT code", "known_error": "In our tests on 61 crystals, our DFT code and VASP agreed within 0.05 eV on a centre and 1 point on a share nine times in ten, but another choice of orbitals often changes a share by 10 to 60% of itself, and typically moves a centre by 0.1 eV, or by 0.3 for an early metal's d and 0.7 for a metal's p."}, "notes": ["Our DFT code projects the states on free atoms' orbitals, made orthogonal by Löwdin's method, and our own script averages over energy, so counts and shares are approximate.", "A shell's centre is the mean energy of the middle 80% of its filled states, over all its element's atoms, and its marks are the means around their 10% and 90% points. Its count includes its share of the bonds, so a formally empty shell has one too.", "Energies are from the valence-band top, and states are counted down to −17 eV. A shell may have gaps between its marks, so its centre is a mean and needn't be a level. Weight in a distant band can pull a mark far out, and the centre too.", "The shares of the highest filled and the lowest empty state are means over any states that are degenerate with them. Those within 0.3 eV can differ, since a flatter band nearby can outweigh that state.", "These states are calculated without spin–orbit coupling, which would split Br 4p and Tl 6p.", "The remaining notes are on the crystal's structure and ground state.", "Without spin–orbit coupling, the gap in r²SCAN+rVV10 of a halide of Tl or Pb is typically about 10% too narrow.", "With spin–orbit coupling a gap in r²SCAN+rVV10 is usually too narrow, so it needn't be nearer the real one than the gap without."], "caution": "Some of these results are doubtful; see the notes after them.", "values": {"filled_shells": {"Tl 6s": {"electrons_per_atom": 1.9, "centre_eV": -3.31, "lower_mark_eV": -4.7, "upper_mark_eV": -0.1}, "Tl 6p": {"electrons_per_atom": 0.9, "centre_eV": null, "lower_mark_eV": null, "upper_mark_eV": -1.6}, "Br 4p": {"electrons_per_atom": 5.7, "centre_eV": -1.8, "lower_mark_eV": -2.7, "upper_mark_eV": -1.1}}, "shares_within_0.3_eV_of_the_valence_band_top_percent": {"Br 4p": 67, "Tl 6s": 31, "the rest": 2}, "shares_within_0.3_eV_of_the_conduction_band_bottom_percent": {"Tl 6p": 44, "Br 4p": 8, "Tl 6s": 1, "the rest": 47}, "shares_of_the_highest_filled_state_percent": {"Br 4p": 69, "Tl 6s": 29, "the rest": 2}, "shares_of_the_lowest_empty_state_percent": {"Tl 6p": 49, "Br 4p": 8, "the rest": 43}}, "structure": {"cell": {"a": 7.422, "b": 12.836, "c": 7.391, "beta": 109.68}, "sites": [["Na", "2a", 0, 0, 0], ["Na", "4g", 0, 0.3384, 0], ["Na", "4h", 0, 0.1681, 0.5], ["Tl", "2d", 0, 0.5, 0.5], ["Br", "4i", 0.2343, 0, 0.7641], ["Br", "8j", 0.2346, 0.1776, 0.2404]], "relaxed_in": "r²SCAN+rVV10", "starting_structure": "a calculated one from the Alexandria database"}, "ground_state": {"method": "r²SCAN+rVV10", "program": "our DFT code", "energy_above_hull_meV_per_atom": 25, "magnetic_order": "none"}, "notes_on_the_results": {"notes": ["Part of Tl 6p lies far down, among the s bands, which pull its lower mark down to −13.9 eV, and can pull its centre too, which comes out at −4.16 eV, so neither is given as a value.", "The rest of the states lies in shells that aren't named, such as most elements' outer s, or in no orbital, as between the atoms. At the conduction-band bottom it is so large that the named shells are a poor description. Most metals' empty p shells aren't projected on, so their neighbours' counts and shares take in part of that weight."]}, "run_times": {"this_property": ["Our DFT code, r²SCAN+rVV10 single point with density of states (12 atoms, 4×4×4 k-mesh, 648-point k-mesh for the density of states): 45 s on 16 vCPUs (Intel Xeon)."]}}